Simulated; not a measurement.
{"formula": "BiTaO4", "space_group": "Pnna", "property": "Seebeck coefficient against doping and temperature", "of": {"carriers": "electrons"}, "method": {"name": "Boltzmann equation at a constant relaxation time, on r²SCAN's bands with spin–orbit coupling", "program": "The DFT code and BoltzTraP2 26.3.1", "known_error": "In our only tests with gaps over 1 eV in r²SCAN, on three oxides and TiCoSb, whose gaps reach 2.2 eV, it fell short of all 14 measured coefficients, typically by a third. Our checks add no k-points between the lines that a note describes, so a value can occasionally be off by several times what they show, above all where many bands cross near an edge, as in a supercell."}, "notes": ["Each mass is that of one parabolic band with as many electrons and the same conductivity or Seebeck coefficient.", "The values without an axis are for grains of all orientations side by side.", "While one sign of carrier conducts, the coefficient depends on how the relaxation time changes with energy, and not on its length. The second set of values has scattering in proportion to the density of states, which in doped crystals missed measurements by more, nearly always falling short, and sometimes had the wrong sign.", "The highest power factor is sought among the dopings of 10¹⁷ to 10²¹ per cm³ that give the coefficient the carriers' own sign, and leave the Fermi level within 0.5 eV of the gap.", "Doping only moves the Fermi level in the static crystal's bands, which is crude at 10²¹ per cm³. Phonon drag and polarons are left out, and whether the crystal can be so doped or so heated isn't calculated.", "The remaining notes are on the crystal's structure and ground state.", "With spin–orbit coupling a gap in r²SCAN is usually too narrow, so it needn't be nearer the real one than the gap without."], "structure": {"cell": {"a": 5.66, "b": 11.801, "c": 4.985}, "sites": [["Bi", "4c", 0.25, 0, 0.2209], ["Ta", "4d", 0.6361, 0.25, 0.25], ["O", "8e", 0.0849, 0.0977, 0.9123], ["O", "8e", 0.1435, 0.6959, 0.0058]], "relaxed_in": "r²SCAN", "starting_structure": "a measured one from the Crystallography Open Database"}, "values": {"net_doping_per_cm3": [1e+18, 1e+19, 1e+20, 1e+21], "seebeck_coefficient_microvolt_per_K": {"300 K": [-581, -383, -195, -71], "600 K": [-682, -484, -290, -119], "900 K": [-734, -536, -339, -153]}, "seebeck_coefficient_with_scattering_by_density_of_states_microvolt_per_K": {"300 K": [-535, -337, -142, -17], "600 K": [-612, -414, -219, -56], "900 K": [-668, -469, -273, -94]}, "seebeck_coefficient_by_axis_microvolt_per_K": {"a": {"300 K": [-638, -440, -248, -105], "600 K": [-736, -538, -341, -150], "900 K": [-770, -572, -374, -175]}, "b": {"300 K": [-581, -384, -197, -77], "600 K": [-689, -491, -297, -126], "900 K": [-741, -542, -346, -158]}, "c": {"300 K": [-566, -369, -176, -35], "600 K": [-647, -449, -253, -79], "900 K": [-699, -501, -304, -122]}}, "conductivity_over_relaxation_time_1e18_per_ohm_m_s": {"300 K": [0.018, 0.18, 1.8, 13], "600 K": [0.014, 0.14, 1.4, 11], "900 K": [0.011, 0.11, 1.1, 9.2]}, "conductivity_over_relaxation_time_by_axis_1e18_per_ohm_m_s": {"a": {"300 K": [0.0061, 0.062, 0.68, 9.1], "600 K": [0.0077, 0.078, 0.79, 8.3], "900 K": [0.0075, 0.075, 0.75, 7.2]}, "b": {"300 K": [0.024, 0.24, 2.3, 18], "600 K": [0.019, 0.19, 1.9, 16], "900 K": [0.016, 0.16, 1.5, 13]}, "c": {"300 K": [0.025, 0.25, 2.3, 11], "600 K": [0.016, 0.16, 1.5, 9.0], "900 K": [0.01, 0.1, 0.99, 7.0]}}, "fermi_level_above_the_conduction_band_bottom_eV": {"300 K": [-0.11, -0.05, 0.02, 0.14], "600 K": [-0.29, -0.17, -0.04, 0.11], "900 K": [-0.49, -0.31, -0.13, 0.08]}, "conductivity_mass_in_electron_masses": {"300 K": [1.5, 1.5, 1.6, 2.2], "600 K": [2.0, 2.0, 2.0, 2.6], "900 K": [2.5, 2.5, 2.6, 3.1]}, "seebeck_mass_in_electron_masses": {"300 K": [2.0, 2.0, 2.0, 2.4], "600 K": [2.2, 2.2, 2.2, 2.2], "900 K": [2.2, 2.2, 2.2, 2.1]}, "highest_power_factor_over_relaxation_time_1e10_W_per_m_K2_s": {"300 K": 7.7, "600 K": 17, "900 K": 22}, "doping_at_that_power_factor_per_cm3": {"300 K": 5e+20, "600 K": 5e+20, "900 K": 7e+20}, "seebeck_coefficient_at_that_power_factor_microvolt_per_K": {"300 K": -104, "600 K": -161, "900 K": -180}, "gap_of_these_bands_eV": 3.27}, "ground_state": {"method": "r²SCAN", "program": "dft", "energy_above_hull_meV_per_atom": 0, "magnetic_order": "none"}, "notes_on_the_results": {"notes": ["The bands have a gap of 3.27 eV, against a gap of 3.54 eV without spin–orbit coupling.", "Within 0.3 eV of their bottom, the conduction bands have minima at Γ (one valley) and at the zone-boundary point k = (0, 0.5, 0.5) (one valley, 0.11 eV higher). Here k is in the reciprocal axes of the conventional cell. Valleys with a barrier of under 15 meV between them count as one. Where two bands cross, the interpolation can make the crossing look like a valley.", "The sums count the calculated bands' states within 1.2 eV of the band edges, with BoltzTraP2's limit on the Fermi function's argument (fd._FD_XMAX) set to 60. For the second set, our script finds the mean squared velocity at each energy in bins of 0.005 meV, on up to eight randomly shifted k-meshes.", "BoltzTraP2 interpolated the bands from 522 k-points that symmetry leaves distinct, and misses further points near the edges by about 1 meV. The crystal's lattice planes lie up to 11.8 Å apart, so each k-point near a band edge was put on a line of 16 across the zone, at right angles to those planes. As a check, the sums were repeated with lines of half as many, and with a Fourier series that is smoother from one line to the next, each time with other random shifts. That changes the given tables of Seebeck coefficients and conductivities by 3% or less, with a coefficient's size taken as at least 86 μV/K and at most 500.", "The remaining notes are on the crystal's structure and ground state.", "Without spin–orbit coupling, a wide gap in r²SCAN of an oxide of Bi is typically within about 10% of the measured edge of absorption."]}, "run_times": {"this_property": ["r²SCAN+SOC single point with band energies, 5 runs (24 atoms, 24 k-points): from 30 s (bands at 33 k-points) to 3.1 min (bands at 137 k-points) on 16 vCPUs, summing to 8.8 min.", "BoltzTraP2, band interpolation and Boltzmann transport, 3 runs (24 atoms, 20 bands): from 18 s (290 irreducible k-points) to 27 s (522 irreducible k-points) on 4 vCPUs (Intel Xeon), summing to 70 s.", "BoltzTraP2, band interpolation and search for valleys (24 atoms, 20 bands, 116 irreducible k-points): 2 s on 4 vCPUs (AMD EPYC).", "Together these used 2.4 vCPU-hours."]}}